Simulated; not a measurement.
{"fragment": "I", "formula": "I", "covered_by": "C2H5*, 5 in the cell, or 4.9 a nm²", "face": "Ru(0001)", "about": "Part of a network of reactions for the thermal atomic layer deposition of Ru on itself. The slab was cut from the crystal at rev-vdW-DF2's lattice (a = 2.711, c = 4.276 Å), and is 6.4 Å thick, with its lowest 50% of atoms held. In rev-vdW-DF2's tests of this slab with Cl, CO and an adatom, a finer k-mesh than the energies' moved an energy of adsorption by up to 0.01 eV (0.5%), a wider cell (where the site was the same) by 0.01 eV (0.6%), and more held layers by 0.07 eV (3.3%), where the percentages are of those energies' mean size.", "method": "Plane-wave PAW DFT in our DFT code. rev-vdW-DF2 made the structures and vibrations, from starts that learned potentials proposed, and r²SCAN+rVV10, optB88-vdW and RPBE are single points on those structures. optB88-vdW is close kin to rev-vdW-DF2, so their agreement shows little. RPBE has no dispersion, so it binds large fragments too weakly, to the slab and to each other. A star marks what is adsorbed. Energies are electronic, with no zero-point energy unless they say so. PET-MAD ran with D3 dispersion. The slab is Ru64, with its lowest 32 atoms held, in a cell of 1.02 nm² by 22.5 Å, with a dipole correction. Its k-mesh is 2×2 shifted for structures and 3×3 shifted for energies, which are extrapolated from a Gaussian smearing of 0.2 eV. Each energy had a search for lower electronic states. rev-vdW-DF2's also tested for a magnet, and the other methods have spin only where it found one. In a bond or a structure the slab's atoms are marked (s) and the layer's (l), and z is from the slab's highest atom under the layer alone. Atoms count as bonded within 1.22 times the sum of their covalent radii plus 0.1 Å, and hollows of different stacking aren't told apart. Wavenumbers are with the slab held still, so by the reduced mass the stretch of a bond to one of its atoms is too low, by up to about half where that atom is much the lighter. The layer is held still too, so the stretch of a heavy atom's bond to one of its light atoms can be several times too low. The layer's copies are spectators, and whatever the equation names is added to them. Every structure has that same count, which stay whole on the slab but are arranged anew, and its energy is taken against the layer alone, as its own search arranged it, which needn't be the lowest way. What is added can squeeze the spectators into the rest of a small cell, which can cost more than on a wide face at this coverage. Only a metal atom that is added, bare or in a complex, may bond to spectators, and not if one of its ligands is their like. Any other bond to one counts as another species, and so as another step. Whether such a layer would form, or last at a process's temperature, isn't tested here.", "the_layer_alone_in_rev-vdW-DF2": {"copies_by_their_bonds": {"C to 3 Ru; H to 1 Ru": 2, "C to 2 Ru": 1, "C to 3 Ru; H to 1 Ru (×2)": 1, "C to 1 Ru": 1}}, "known_errors": ["Against 9 binding energies of H, O and small molecules on Ru, Rh and Ir, derived from measurements, the mean absolute error was 0.33 eV (29% of the mean size) in rev-vdW-DF2, 0.49 (43%) in r²SCAN+rVV10, 0.33 (29%) in optB88-vdW and 0.29 (25%) in RPBE. In rev-vdW-DF2, all of them were too strong. RPBE's error is mostly that of NH₃ and two alkanes, which it binds too weakly or not at all. In rev-vdW-DF2, 7 differences between them of over 0.2 eV (0.61 on average) were 25% off, and 100% had the right sign. So rev-vdW-DF2 missed our pass mark (0.2 eV and 25%, with differences under 50% off and 85% right in sign). Trends between faces are barely tested. No measured case had a halogen, a precursor or a large ligand, or was on Mo or a compound.", "That check is of clean faces. Among spectators only two values were checked, water's binding among O on Ru and CO's barrier to burning among O on Rh (with 0.44 of a layer, against the measured 0.5), and the mean absolute error was 0.18 eV (20% of the mean size) in rev-vdW-DF2, 0.33 (37%) in r²SCAN+rVV10, 0.18 (21%) in optB88-vdW and 0.27 (30%) in RPBE. These are too few for a pass.", "A lower arrangement may exist. A fragment that is no step's reactant has seldom had such a start.", "Of 161 random states and tops on covered faces, a search twice as long from another seed found one lower by over 0.1 eV for 29 (18%), by 1.12 eV at most, and only a higher one for 25. It found one for 1 of the 2 that had none.", "In 14 random cases with no spin in the narrower cells, VASP's r²SCAN+rVV10 gave the saddles' heights over their two ends within 0.008 eV of this program's on average (1.0% of their mean size), and 0.04 eV at worst."], "search": "The learned potential PET-MAD relaxed 72 starts, and then 32 changes to the lowest. Another learned potential relaxed the lowest again. DFT relaxed 5 of the proposed structures.", "reaction": "I(g) → I*", "its_energy_eV": {"covered": {"rev-vdW-DF2": -3.41, "r²SCAN+rVV10": -3.61, "optB88-vdW": -3.42, "RPBE": -2.42, "range": "1.19 eV, 37% of their mean size (0.20 eV without RPBE)", "signs": "agree"}, "clean": {"rev-vdW-DF2": -3.7, "r²SCAN+rVV10": -3.9, "optB88-vdW": -3.61, "RPBE": -2.98}}, "rise_from_the_clean_face_eV": {"rev-vdW-DF2": 0.29, "r²SCAN+rVV10": 0.3, "optB88-vdW": 0.19, "RPBE": 0.56, "range": "0.37 eV, 110% of their mean size (0.11 eV without RPBE)", "signs": "agree"}, "in_rev-vdW-DF2": {"bonded": "I to 3 Ru", "bonded_on_the_clean_face": "I to 3 Ru", "bonds_to_the_slab_Å": {"I1–Ru(s)": [2.73, 2.73, 2.82]}, "bader_charge_e": -0.2, "work_function_eV": {"the_layer_alone": 3.69, "with_it": 3.81}, "wavenumbers_cm-1": "68 82 124", "to_the_nearest_spectators_Å": ["I1–H(l) 3.03", "I1–H(l) 3.26", "I1–H(l) 3.44"], "structure_Å": "I1 0.00 0.00 2.21; Ru(s) -1.37 -0.64 -0.06; Ru(s) -0.01 1.67 -0.06; Ru(s) 1.36 -0.65 -0.07; H(l) -2.18 -1.96 2.98; H(l) -2.28 2.15 3.11; H(l) 2.45 -2.38 2.58"}, "run_times": ["a search for a fragment's layers with the learned potential PET-MAD (141 atoms): 2,943 s on 16 vCPUs (AMD EPYC).", "anneals by molecular dynamics, and relaxations with a learned potential, and not DFT (99 atoms): 108 s on one shared H100.", "relaxations with a learned potential, and not DFT, 2 runs (99 to 100 atoms): 2 to 3 s each on one shared H100.", "rev-vdW-DF2 relaxation of a slab in our DFT code, 10 runs (99 to 100 atoms): 84 to 242 s each on 16 vCPUs (AMD EPYC, Intel Xeon).", "rev-vdW-DF2 single point on a slab in our DFT code, with a search for lower electronic states, 4 runs (99 to 100 atoms): 37 to 387 s each on 16 vCPUs (AMD EPYC, Intel Xeon).", "a search for a fragment's poses with the learned potential PET-MAD (65 atoms): 50 s on 16 vCPUs (AMD EPYC).", "a search for a fragment's poses among spectators with the learned potential PET-MAD (100 atoms): 447 s on 16 vCPUs (AMD EPYC).", "r²SCAN+rVV10 single point on a slab in our DFT code, with a search for lower electronic states, 2 runs (99 to 100 atoms): 126 to 487 s each on 16 vCPUs (AMD EPYC, Intel Xeon).", "optB88-vdW single point on a slab in our DFT code, with a search for lower electronic states, 2 runs (99 to 100 atoms): 96 to 112 s each on 16 vCPUs (Intel Xeon).", "RPBE single point on a slab in our DFT code, with a search for lower electronic states, 2 runs (99 to 100 atoms): 39 to 62 s each on 16 vCPUs (AMD EPYC, Intel Xeon).", "rev-vdW-DF2 force constants of an adsorbate by finite differences in our DFT code (100 atoms): 209 s on 16 vCPUs (Intel Xeon)."]}